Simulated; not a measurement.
{"formula": "Y3Zr3FeSb2", "space_group": "P-62m", "property": "random alloy", "of": {"alloy": "(Y1-xZrx)6FeSb2", "x": 0.5}, "method": {"name": "r²SCAN+rVV10 on a special quasirandom cell of 36 atoms, at 0 K and without the entropy of mixing", "program": "The DFT code, and icet 4.0 for the arrangement", "known_error": "We have no test on such alloys, and in our tests on eight alloys of two metals, the mixing energy missed the measured or fitted one by 17 meV per atom on average, and by 48 in Cu–Au."}, "notes": ["In our tests on metals, r²SCAN made strong magnets' moments 14% too large on average, and gave moments to many that have no magnetic order, which can also shift a mixing energy.", "Without a U, r²SCAN's gap in a compound with moments on an open d shell can be several times too narrow, or missing.", "Y is spread evenly over 2 kinds of site, though real atoms may prefer one.", "r²SCAN puts the magnetic metals Cr, Fe and Co too low in energy beside many of their compounds, so one that has been made can seem unstable, most of all where that element is among its competing phases. In our tests, the formation energies of CoSb, Co₂P, Zr₂Co, HfCo₂, FeGe, FeSi and Cr₃Si lay about 0.1 to 0.2 eV per atom above measured ones, but those of Pt's alloys with Cr or Fe (CrPt₃, FePt, FePt₃ and Fe₃Pt) lay about as far below."], "caution": "Some of these results are doubtful; see the notes after them.", "structure": {"cell": {"a": 8.002, "c": 3.897}, "sites": [[{"Y": 0.5, "Zr": 0.5}, "3f", 0.404, 0, 0], [{"Y": 0.5, "Zr": 0.5}, "3g", 0.7608, 0, 0.5], ["Fe", "1a", 0, 0, 0], ["Sb", "2d", "1/3", "2/3", 0.5]], "relaxed_in": "r²SCAN+rVV10", "starting_structure": "one between the relaxed Y6FeSb2 and Zr6FeSb2, both begun in the structure of Y6FeSb2, which is a measured one from the Crystallography Open Database"}, "values": {"mixing_energy_meV_per_atom": 67.5, "interaction_parameter_eV_per_shared_site": 0.405, "formation_energy_eV_per_atom": -0.533, "net_spin_moment_μB_per_atom": null, "mean_sizes_of_spin_moments_in_atomic_spheres_μB": {"Y": 0.1, "Zr": 0.16, "Fe": 2.22}, "density_g_per_cm3": 6.45, "volume_Å3_per_atom": 24.01, "volume_above_vegards_law_percent": -0.5}, "ground_state": {"method": "r²SCAN+rVV10", "program": "dft", "energy_above_hull_meV_per_atom": 159}, "notes_on_the_results": {"notes": ["The cell didn't keep the structure that is given, since the atoms of one kind of site moved 0.24 Å together, so its values are those of a distorted form.", "Among measured and predicted phases the hull is of Y5Sb3 (P6_3/mcm), Zr, ZrFe2 (Fd-3m) and YZrSb (P4/nmm), and lies 91 meV per atom below the end members in this structure, from which the mixing energy is taken.", "The mixing energy takes the end members on the cell's own k-points, and would be 67.4 meV per atom with them on their usual meshes. In our tests on small cells of metals, the k-points left errors of up to 4 meV per atom in the mixing energy.", "The cell's spins were started in the antiferromagnetic order that was found for Y6FeSb2. No other start was tried, so a lower state may exist, and a real alloy's spins may be disordered. The mixing energy is taken from each end member's own lowest state, which for Zr6FeSb2 is antiferromagnetic.", "The cell's net moment of 0.02 μB per atom doesn't count as a value, since it depends on how this one arrangement shares the atoms between the two directions of spin.", "The structure is the supercell's average, in Y6FeSb2's symmetry, and the atoms lie up to 0.35 Å from its sites. A learned potential took the relaxation's first steps, and DFT finished it.", "The formation energy is relative to hcp Y (ferromagnetic in r²SCAN+rVV10, unlike the real metal; the moments lower that metal by about 40 meV per Y atom), ω-Zr (lower in r²SCAN+rVV10 than its usual form), ferromagnetic bcc Fe and rhombohedral Sb."]}, "run_times": {"this_property": ["r²SCAN+rVV10 single point, 3 runs (9 atoms): from 18 s (250 k-points, light settings) to 52 s (250 k-points, spin-polarised, light settings) on 4 vCPUs (AMD EPYC), summing to 97 s.", "r²SCAN+rVV10 single point, 8 runs (spin-polarised): from 19 s (9 atoms, 360 k-points, light settings) to 4.3 min (36 atoms, 120 k-points, light settings) on 16 vCPUs (AMD EPYC), summing to 13 min.", "r²SCAN+rVV10 relaxation, 3 runs (spin-polarised): from 30 s (9 atoms, 225 k-points, 5 steps) to 5.2 min (36 atoms, 42 k-points, 7 steps) on 16 vCPUs (AMD EPYC), summing to 7.9 min.", "r²SCAN+rVV10 single point, 2 runs (18 atoms, spin-polarised, light settings): 26 s (5×5×5 k-mesh) and 62 s (180 k-points) on 16 vCPUs (AMD EPYC).", "r²SCAN+rVV10 single point (36 atoms, 120 k-points, spin-polarised, light settings): 10 min on 32 vCPUs (Intel Xeon).", "r²SCAN+rVV10 single point with band energies (36 atoms, 144 k-points, bands at 66 k-points, spin-polarised): 9.9 min on 16 vCPUs (AMD EPYC).", "r²SCAN+rVV10 single point with density of states (36 atoms, 24 k-points, 192-point k-mesh for the density of states, spin-polarised): 3.5 min on 16 vCPUs (AMD EPYC).", "r²SCAN+rVV10+SOC single point with density of states, with its SCF unconverged (36 atoms, 24 k-points, 192-point k-mesh for the density of states): 67 min on 16 vCPUs (AMD EPYC).", "r²SCAN+rVV10+SOC single point with density of states (36 atoms, 24 k-points, 192-point k-mesh for the density of states): 93 min on 32 vCPUs (AMD EPYC).", "The learned potential PET-OMat, first guess at the structure, which DFT may not use (9 atoms): 8 s on 4 vCPUs (Intel Xeon).", "r²SCAN+rVV10 single point, 6 runs (9 atoms): from 18 s (275 k-points, light settings) to 38 s (396 k-points, spin-polarised, light settings) on 4 vCPUs (Intel Xeon), summing to 3.0 min.", "r²SCAN+rVV10 single point, 17 runs (spin-polarised): from 8 s (9 atoms, 576 k-points, light settings) to 4.8 min (36 atoms, 96 k-points) on 16 vCPUs, summing to 20 min.", "r²SCAN+rVV10 relaxation, 2 runs (spin-polarised): 13 s (9 atoms, 250 k-points, 5 steps) and 3.8 min (36 atoms, 42 k-points, 6 steps) on 16 vCPUs (AMD EPYC).", "r²SCAN+rVV10 single point with band energies (18 atoms, 336 k-points, bands at 128 k-points, spin-polarised): 68 s on 16 vCPUs (AMD EPYC).", "The learned potential PET-OMat, relaxations of the shaken end members, with the choice of their supercell (36 atoms): 35 s on 4 vCPUs (Intel Xeon).", "icet and the learned potential PET-OMat, search for a special quasirandom structure, and its relaxation to start DFT from (36 atoms): 43 s on 4 vCPUs (Intel Xeon).", "Together these used 90 vCPU-hours.", "Of these, the runs added for a random alloy's supercell (methods run: r²SCAN+rVV10, a learned potential) used 21 vCPU-hours.", "A calculation may also rest on runs that weren't added for it.", "Its runs, timed or not, include those on its pure end members."]}}